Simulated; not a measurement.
{"formula": "Ge(BF4)2", "space_group": "C2/m", "property": "band gap", "method": {"name": "HSE06, without phonons or spin–orbit coupling, but for the values that name the coupling", "program": "dft"}, "notes": ["Coordinates of k are in the reciprocal axes of the conventional cell."], "caution": "The crystal's structure or ground state is in some doubt; see the notes after the results.", "values": {"band_gap_eV": 6.88, "gap_type": "indirect", "valence_top_at": "zone-boundary point k = (0.5, 0.5, −0.5)", "conduction_bottom_at": "zone-boundary point k = (1, 0, 0)", "least_direct_gap_eV": 6.93, "least_direct_gap_at": "zone-boundary point k = (0.5, 0.5, −0.5)", "band_gap_with_spin_orbit_eV": 6.86}, "structure": {"cell": {"a": 9.254, "b": 5.004, "c": 5.554, "beta": 110.54}, "sites": [["Ge", "2a", 0, 0, 0], ["B", "4i", 0.2027, 0, 0.69], ["F", "4i", 0.163, 0, 0.4203], ["F", "4i", 0.3619, 0, 0.8052], ["F", "8j", 0.137, 0.2237, 0.7658]], "relaxed_in": "r²SCAN+rVV10", "starting_structure": "a calculated one from the Alexandria database"}, "ground_state": {"method": "r²SCAN+rVV10", "program": "dft", "energy_above_hull_meV_per_atom": 40, "band_gap_eV": 5.7, "magnetic_order": "none"}, "notes_on_the_results": {"notes": ["The gap with spin–orbit coupling is HSE06's, less the 0.02 eV that the coupling takes from the gap in r²SCAN on this structure.", "The remaining notes are on the crystal's structure and ground state.", "The crystal's relaxation moved far from the starting structure.", "Another structure of this formula, one built by analogy with a form of SnB₂F₈, in space group C2, whose strongest bonds, judged by their lengths, form layers, lies 39 meV per atom below the crystal."], "on_the_method": {"known_error": "In our tests on 19 halides to which it gave over 6 eV, HSE06 was 2 eV narrower than the measured gap on average."}}, "run_times": {"this_property": ["HSE06 single point with band energies (11 atoms, 48 k-points, bands at 4 k-points): 10 s on 16 vCPUs (AMD EPYC).", "r²SCAN single point, 2 runs (11 atoms): 7 s (72 k-points) and 14 s (360 k-points) on 4 vCPUs (AMD EPYC).", "r²SCAN single point with band energies, 3 runs (11 atoms, 72 k-points): from 8 s (bands at 15 k-points) to 15 s (bands at 150 k-points) on 4 vCPUs (AMD EPYC), summing to 32 s.", "r²SCAN+SOC single point with band energies (11 atoms, 72 k-points, with a search for the band edges over many further k-points): 7 s on 16 vCPUs (AMD EPYC).", "Together these used 8.1 vCPU-minutes.", "Of these, the runs added for a study of the band edges with spin–orbit coupling (methods run: r²SCAN, r²SCAN+SOC) used 5.4 vCPU-minutes.", "A calculation may also rest on runs that weren't added for it."]}}